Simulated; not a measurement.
{"formula": "FeAl3", "space_group": "P4_2/mnm", "property": "electronic permittivity and Born charges", "method": {"name": "HSE06 perturbation theory, with the ions held, on the structure from r²SCAN", "program": "dft", "known_error": "In our tests of HSE06 on 19 crystals without moments, the electronic permittivity was typically 2% from the measured one, and at worst 35% too low."}, "notes": ["The indices and the reflectance, at normal incidence, hold well below the gap and above the vibrations, and the polarisability is by Clausius and Mossotti's relation. A single permittivity is a mean over directions, and the single index and the reflectance follow from the mean electronic permittivity. The principal indices are listed lowest first, and the birefringence is their spread.", "Tensors have x along a and y in the plane of a and b, and a Born tensor is that of the atom at its site's listed position, with a row for each direction of the field. An element's sites are numbered in the structure's order.", "The structure's stability wasn't tested in HSE06.", "The remaining notes are on the crystal's structure and ground state.", "r²SCAN puts the magnetic metals Cr, Fe and Co too low in energy beside many of their compounds, so one that has been made can seem unstable, most of all where that element is among its competing phases.", "In an intermetallic compound, boride, carbide or silicide of a transition metal, the gap in r²SCAN can be too wide as well as too narrow."], "caution": "Some of these results are doubtful; see the notes after them.", "values": {"electronic_permittivity": 19.3, "refractive_index": 4.39, "principal_refractive_indices": [4.365, 4.365, 4.453], "birefringence": 0.088, "reflectance_below_the_gap": 0.396, "electronic_polarisability_Å3_per_formula_unit": 12.5, "electronic_permittivity_tensor": [[19.1, 0, 0], [0, 19.1, 0], [0, 0, 19.8]], "born_charges_e": [{"site": "Fe", "mean": -7.1, "tensor": [[-7.07, -1.54, 0], [-1.54, -7.07, 0], [0, 0, -7.17]]}, {"site": "Al1", "mean": 3.09, "tensor": [[2.64, -0.64, 0], [-0.63, 3.33, 0], [0, 0, 3.29]]}, {"site": "Al2", "mean": 2.01, "tensor": [[2.04, -0.04, 0.78], [-0.04, 2.04, 0.78], [0.47, 0.47, 1.94]]}]}, "structure": {"cell": {"a": 6.239, "c": 6.266}, "sites": [["Fe", "4f", 0.1545, 0.1545, 0], ["Al", "4c", 0, 0.5, 0], ["Al", "8j", 0.344, 0.344, 0.2628]], "relaxed_in": "r²SCAN", "starting_structure": "a calculated one from the Alexandria database"}, "ground_state": {"method": "r²SCAN", "program": "dft", "energy_above_hull_meV_per_atom": 19, "magnetic_order": "none"}, "notes_on_the_results": {"notes": ["Where the gap without exact exchange is narrow or closed, as it is here, HSE06's electronic permittivity can be far off."]}, "run_times": {"this_property": ["HSE06 single point (16 atoms, 36 k-points): 40 s on 16 vCPUs (AMD EPYC).", "HSE06 DFPT permittivity and Born charges with their ground state (16 atoms, 36 k-points, 144-point k-mesh for the field's response in a reduced basis, 2×2×2 k-mesh for the exact exchange in that response): 16 min on 32 vCPUs (AMD EPYC).", "Together these used 8.7 vCPU-hours."]}}